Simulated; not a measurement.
{"formula": "FeV4O12", "space_group": "P1", "property": "altermagnetism and spin splitting", "method": {"name": "r²SCAN+U (U = 2.5 eV on Fe and 1 eV on V)", "program": "dft", "known_error": "Its classing of a given order agreed with a second analysis for all 137 antiferromagnets in our tests, so it is as sure as the calculated order and structure."}, "notes": ["These values belong to the calculated collinear order, which may well not be the real one, and another order would have others.", "The remaining notes are on the crystal's structure and ground state.", "In our tests on oxides, the gap in r²SCAN with a U missed measured ones by 0.5 eV on average, and was about as often too wide as too narrow.", "r²SCAN+U can choose the wrong magnetic order, or give one to a crystal that really has none."], "values": {"is_altermagnet": false, "largest_spin_moment_within_a_sphere_μB": 3.97}, "structure": {"cell": {"a": 5.927, "b": 6.534, "c": 6.575, "alpha": 78.11, "beta": 75.57, "gamma": 76.08}, "sites": [["Fe", "1a", 0, 0, 0], ["V", "1a", 0.053, 0.8396, 0.5366], ["V", "1a", 0.5251, 0.226, 0.3172], ["V", "1a", 0.5278, 0.7232, 0.7177], ["V", "1a", 0.9995, 0.4389, 0.1576], ["O", "1a", 0.0562, 0.2962, 0.9624], ["O", "1a", 0.0801, 0.9626, 0.286], ["O", "1a", 0.2315, 0.367, 0.2997], ["O", "1a", 0.3305, 0.6784, 0.5772], ["O", "1a", 0.372, 0.908, 0.8955], ["O", "1a", 0.5096, 0.0461, 0.5347], ["O", "1a", 0.5302, 0.5323, 0.9159], ["O", "1a", 0.6615, 0.0939, 0.1144], ["O", "1a", 0.7244, 0.3897, 0.3214], ["O", "1a", 0.8369, 0.684, 0.5868], ["O", "1a", 0.9739, 0.0185, 0.7018], ["O", "1a", 0.9747, 0.6964, 0.0521]], "relaxed_in": "r²SCAN+U (U = 2.5 eV on Fe and 1 eV on V)", "starting_structure": "a calculated one from the Alexandria database"}, "ground_state": {"method": "r²SCAN+U", "program": "dft", "energy_above_hull_meV_per_atom": 107, "magnetic_order": "antiferromagnetic", "kind_of_order_is_decided_in_this_method": false}, "notes_on_the_results": {"notes": ["In the calculated order, spins are parallel out to 5.93 Å, and opposed in all of the Fe–Fe pairs at 6.53 Å and in none at 6.57 Å. The real crystal's pattern can be another.", "It isn't an altermagnet, since a translation takes one spin's atoms to the other's, which makes the two spins' bands the same at every k-point. None of the orders that were searched is one.", "The remaining notes are on the crystal's structure and ground state.", "The crystal's relaxation began in space group C2 with 17 atoms in the primitive cell, and didn't keep that symmetry."]}}